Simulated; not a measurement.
{"formula": "AgCuSn2S4", "space_group": "Fmm2", "property": "relaxed structure and formation energy", "method": {"name": "r²SCAN", "program": "dft", "known_error": "On compounds other than oxides and halides in our tests, it missed measured formation enthalpies by 0.06 eV per atom and volumes by 1.6% on average. Its competing phases and elements may have used any of our builds. Put on one zero, their energies agreed within 0.13 meV per atom in nine of ten, but about one magnetic run in fifty ended in another state."}, "notes": ["A learned potential took the relaxation's first steps, and DFT finished it. No distortion of lower symmetry was looked for, except any that an order of spins or orbitals brings, so the crystal may be unstable against one.", "The values with spin–orbit coupling rest on a further run, with no atom moved. All the others leave it out.", "The hull is built from a list of measured and predicted phases of these elements, in the same method. Most of those were relaxed by a learned potential and then loosely by DFT, which in a few left the potential's cell as it was.", "In our tests the cohesive energies of 22 transition metals missed by 0.4 eV per atom on average, and a compound carries its elements' errors in proportion.", "The states at the Fermi level are averaged over about 0.1 eV.", "A label such as S1 counts that element's sites, in the structure's order.", "The formation energy is relative to fcc Ag, fcc Cu, grey Sn and orthorhombic S₈.", "Our list of phases has no other structure of this formula, so none was compared."], "values": {"formation_energy_eV_per_atom": -0.307, "energy_above_hull_meV_per_atom": 104, "cohesive_energy_eV_per_atom": 3.44, "band_gap_eV": 0.0, "states_at_fermi_level_per_eV_per_atom": 0.13, "unenhanced_sommerfeld_coefficient_mJ_per_K2_per_mol_of_atoms": 0.32, "density_g_per_cm3": 4.89, "volume_Å3_per_atom": 22.82, "magnetic_order": "none", "formation_energy_with_spin_orbit_eV_per_atom": -0.302, "band_gap_with_spin_orbit_eV": 0.0, "states_at_fermi_level_with_spin_orbit_per_eV_per_atom": 0.13, "dimensions_of_bonding": 3, "is_polar": true, "nearest_neighbours_Å": {"Cu–S": 2.31, "Sn–S": 2.54, "Ag–S": 2.55}, "neighbours": {"Ag": "4 S (2 at 2.55 and 2 at 2.74 Å) [AgS₄, with angles of 101, 112 and 140°]", "Cu": "4 S (2 at 2.31 and 2 at 2.36 Å) [CuS₄, with angles of 104, 105 and 133°]", "Sn": "4 S (2 at 2.54 and 2 at 2.56 Å) [SnS₄, with angles of 101, 105 and 139°]", "S1": "1 Cu at 2.36 Å, 2 Sn at 2.56 Å and 1 Ag at 2.74 Å", "S2": "1 Cu at 2.31 Å, 2 Sn at 2.54 Å and 1 Ag at 2.55 Å"}, "shortest_distances_of_other_pairs_Å": {"Cu–Sn": 3.85, "Ag–Sn": 3.86, "Ag–Cu": 3.94, "Sn–Sn": 3.94}, "lowest_mixture_of_other_formulas": [{"formula": "Sn2S3", "space_group": "Pnma", "share_of_atoms": 0.417, "formation_energy_eV_per_atom": -0.491, "structure_is_from": "the Materials Project"}, {"formula": "Cu3SnS4", "space_group": "I-42m", "share_of_atoms": 0.333, "formation_energy_eV_per_atom": -0.435, "structure_is_from": "Alexandria"}, {"formula": "SnS2", "space_group": "P-3m1", "share_of_atoms": 0.125, "formation_energy_eV_per_atom": -0.492, "structure_is_from": "the Materials Project"}, {"formula": "Ag", "share_of_atoms": 0.125}], "energy_above_that_mixture_meV_per_atom": 104}, "structure": {"cell": {"a": 7.88, "b": 9.483, "c": 9.771}, "sites": [["Ag", "4a", 0, 0, 0], ["Cu", "4a", 0, 0, 0.5015], ["Sn", "8b", 0.25, 0.25, 0.2376], ["S", "8c", 0, 0.2283, 0.4042], ["S", "8d", 0.2316, 0, 0.6457]], "relaxed_in": "r²SCAN", "before_relaxation": {"source": "a calculated one from the Alexandria database", "space_group": "Fmm2", "cell": {"a": 8.021, "b": 9.408, "c": 10.155}, "sites": [["Ag", "4a", 0, 0, 0], ["Cu", "4a", 0, 0, 0.495], ["Sn", "8b", 0.25, 0.25, 0.2331], ["S", "8c", 0, 0.229, 0.3943], ["S", "8d", 0.2303, 0, 0.633]]}}, "notes_on_the_results": {"notes": ["Through its 4 S, Ag shares corners with 4 Cu and 8 Sn. Through its 4 S, Cu shares corners with 4 Ag and 8 Sn. Through its 4 S, Sn shares corners with 4 Ag, 4 Cu and 4 Sn (Sn–S–Sn 100 to 138°).", "No lower state came from starting with parallel spins.", "Its electrons could fill whole bands, but these overlap the next by at least 0.81 eV.", "With spin–orbit coupling it has no gap, as the last band that the electrons could fill and the next overlap by at least 0.81 eV. Without it there is none, as they overlap by at least 0.81 eV. The two overlaps come from different k-points, so a change in them needn't all be the coupling's."]}, "run_times": {"relaxation_and_ground_state": ["The learned potential PET-MAD, first guess at the structure, which DFT may not use (8 atoms): 15 s on 4 vCPUs (AMD EPYC).", "r²SCAN single point, 5 runs (8 atoms): from 20 s (192 k-points, light settings) to 46 s (8×8×8 k-mesh) on 4 vCPUs (AMD EPYC), summing to 2.2 min.", "r²SCAN relaxation (8 atoms, 6×6×6 k-mesh, 8 steps): 21 s on 16 vCPUs (AMD EPYC).", "r²SCAN single point with band energies, 2 runs (8 atoms, 288 k-points): 14 s (bands at 755 k-points) and 17 s (bands at 239 k-points) on 16 vCPUs (AMD EPYC).", "r²SCAN single point with band energies, 2 runs (8 atoms, 288 k-points): 23 s (bands at 30 k-points) and 25 s (bands at 17 k-points) on 4 vCPUs (AMD EPYC).", "r²SCAN single point with density of states (8 atoms, 105 k-points, 840-point k-mesh for the density of states): 35 s on 4 vCPUs (AMD EPYC).", "r²SCAN+SOC single point with density of states (8 atoms, 105 k-points, 840-point k-mesh for the density of states): 67 s on 16 vCPUs (AMD EPYC).", "r²SCAN+SOC single point with band energies (8 atoms, 105 k-points, bands at 13 k-points): 15 s on 16 vCPUs (AMD EPYC).", "Together these used 51 vCPU-minutes."]}}